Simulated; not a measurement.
{"formula": "CaMoON2", "space_group": "P1", "property": "electric field gradients and quadrupole couplings", "method": {"name": "r²SCAN", "program": "dft", "known_error": "In our tests on 74 crystals, 83 quadrupole couplings of various elements lay typically 10% from the measured ones, and within 25% four times in five, though small ones can be far off."}, "notes": ["The gradients are for atoms at rest. Vzz is the tensor's principal value of largest size. A coupling is the size of eQVzz/h, for the isotope's tabulated quadrupole moment Q (Stone, IAEA, INDC(NDS)-0833, 2021). A site's number counts its element's sites in the structure's order.", "The remaining notes are on the crystal's structure and ground state.", "The gap in r²SCAN is typically 20 to 30% too narrow, by our tests."], "caution": "Some of these results are doubtful; see the notes after them.", "values": {"sites": {"Ca1": {"Vzz_1e21_V_per_m2": -1.99, "asymmetry": 0.26, "isotope": "43Ca", "quadrupole_coupling_size_MHz": 1.96, "highest_NQR_line_MHz": 0.418}, "Ca2": {"Vzz_1e21_V_per_m2": -4.06, "asymmetry": 0.63, "isotope": "43Ca", "quadrupole_coupling_size_MHz": 4.0, "highest_NQR_line_MHz": 0.822}, "Ca3": {"Vzz_1e21_V_per_m2": -2.76, "asymmetry": 0.92, "isotope": "43Ca", "quadrupole_coupling_size_MHz": 2.72, "highest_NQR_line_MHz": 0.53}, "Ca4": {"Vzz_1e21_V_per_m2": -2.9, "asymmetry": 0.61, "isotope": "43Ca", "quadrupole_coupling_size_MHz": 2.86, "highest_NQR_line_MHz": 0.589}, "Mo1": {"Vzz_1e21_V_per_m2": 6.11, "asymmetry": 0.08, "isotope": "95Mo", "quadrupole_coupling_size_MHz": 3.25, "highest_NQR_line_MHz": 0.974}, "Mo2": {"Vzz_1e21_V_per_m2": 8.2, "asymmetry": 0.27, "isotope": "95Mo", "quadrupole_coupling_size_MHz": 4.36, "highest_NQR_line_MHz": 1.29}, "Mo3": {"Vzz_1e21_V_per_m2": 5.96, "asymmetry": 0.7, "isotope": "95Mo", "quadrupole_coupling_size_MHz": 3.17, "highest_NQR_line_MHz": 0.882}, "Mo4": {"Vzz_1e21_V_per_m2": -9.0, "asymmetry": 0.78, "isotope": "95Mo", "quadrupole_coupling_size_MHz": 4.79, "highest_NQR_line_MHz": 1.31}, "O1": {"Vzz_1e21_V_per_m2": 5.41, "asymmetry": 0.13, "isotope": "17O", "quadrupole_coupling_size_MHz": 3.35, "highest_NQR_line_MHz": 1.0}, "O2": {"Vzz_1e21_V_per_m2": 5.06, "asymmetry": 0.16, "isotope": "17O", "quadrupole_coupling_size_MHz": 3.13, "highest_NQR_line_MHz": 0.935}, "O3": {"Vzz_1e21_V_per_m2": 3.78, "asymmetry": 0.36, "isotope": "17O", "quadrupole_coupling_size_MHz": 2.34, "highest_NQR_line_MHz": 0.684}, "O4": {"Vzz_1e21_V_per_m2": 5.47, "asymmetry": 0.09, "isotope": "17O", "quadrupole_coupling_size_MHz": 3.39, "highest_NQR_line_MHz": 1.01}, "N1": {"Vzz_1e21_V_per_m2": 3.37, "asymmetry": 0.95, "Vzz_axis": "at 90° to its shortest bond (to Mo)", "isotope": "14N", "quadrupole_coupling_size_MHz": 1.67, "highest_NQR_line_MHz": 1.64}, "N2": {"Vzz_1e21_V_per_m2": 3.83, "asymmetry": 0.2, "Vzz_axis": "at 89° to its shortest bond (to Mo)", "isotope": "14N", "quadrupole_coupling_size_MHz": 1.89, "highest_NQR_line_MHz": 1.52}, "N3": {"Vzz_1e21_V_per_m2": -4.02, "asymmetry": 0.5, "Vzz_axis": "towards a neighbouring Mo", "isotope": "14N", "quadrupole_coupling_size_MHz": 1.99, "highest_NQR_line_MHz": 1.74}, "N4": {"Vzz_1e21_V_per_m2": 2.89, "asymmetry": 0.11, "Vzz_axis": "at 87° to its shortest bond (to Mo)", "isotope": "14N", "quadrupole_coupling_size_MHz": 1.43, "highest_NQR_line_MHz": 1.11}, "N5": {"Vzz_1e21_V_per_m2": 3.22, "asymmetry": 0.27, "Vzz_axis": "at 81° to its shortest bond (to Mo)", "isotope": "14N", "quadrupole_coupling_size_MHz": 1.59, "highest_NQR_line_MHz": 1.3}, "N6": {"Vzz_1e21_V_per_m2": 2.46, "asymmetry": 0.44, "Vzz_axis": "at 88° to its shortest bond (to Mo)", "isotope": "14N", "quadrupole_coupling_size_MHz": 1.22, "highest_NQR_line_MHz": 1.05}, "N7": {"Vzz_1e21_V_per_m2": 3.0, "asymmetry": 0.68, "Vzz_axis": "at 86° to its shortest bond (to Mo)", "isotope": "14N", "quadrupole_coupling_size_MHz": 1.48, "highest_NQR_line_MHz": 1.37}, "N8": {"Vzz_1e21_V_per_m2": 2.85, "asymmetry": 0.94, "Vzz_axis": "at 84° to its shortest bond (to Mo)", "isotope": "14N", "quadrupole_coupling_size_MHz": 1.41, "highest_NQR_line_MHz": 1.39}}}, "structure": {"cell": {"a": 5.52, "b": 5.571, "c": 9.635, "alpha": 75.06, "beta": 73.56, "gamma": 60.94}, "sites": [["Ca", "1a", 0, 0, 0], ["Ca", "1a", 0.2271, 0.3067, 0.2477], ["Ca", "1a", 0.4859, 0.5404, 0.4799], ["Ca", "1a", 0.7353, 0.7788, 0.7497], ["Mo", "1a", 0.1126, 0.1623, 0.6151], ["Mo", "1a", 0.4022, 0.3818, 0.857], ["Mo", "1a", 0.6352, 0.6327, 0.1074], ["Mo", "1a", 0.8485, 0.9261, 0.3713], ["O", "1a", 0.2643, 0.6912, 0.2834], ["O", "1a", 0.2798, 0.1451, 0.8042], ["O", "1a", 0.483, 0.0238, 0.0675], ["O", "1a", 0.7793, 0.6773, 0.2918], ["N", "1a", 0.0041, 0.5163, 0.5531], ["N", "1a", 0.0167, 0.0548, 0.4848], ["N", "1a", 0.2991, 0.6751, 0.7273], ["N", "1a", 0.4754, 0.5593, 0.9933], ["N", "1a", 0.5246, 0.0331, 0.5101], ["N", "1a", 0.7684, 0.2188, 0.2304], ["N", "1a", 0.7817, 0.1756, 0.7825], ["N", "1a", 0.9821, 0.5384, 1.0008]], "relaxed_in": "r²SCAN", "starting_structure": "a calculated one from the Open Quantum Materials Database"}, "ground_state": {"method": "r²SCAN", "program": "dft", "energy_above_hull_meV_per_atom": 88, "magnetic_order": "none"}, "notes_on_the_results": {"notes": ["By Löwdin's projections, N1's p orbital along the axis of Vzz holds 1.26 electrons, and the two across it 1.37 each on average; N2's p orbital along the axis of Vzz holds 1.26 electrons, and the two across it 1.40 each on average; N3's p orbital along the axis of Vzz holds 1.39 electrons, and the two across it 1.29 each on average. These counts move charge from anions to cations, so they compare only between sites with like neighbours, and to about 0.03 electron. In our tests an imbalance of under 0.2 electron followed the gradient poorly.", "Where the asymmetry is near 1, Vzz's sign and axis say little."]}, "run_times": {"this_property": ["r²SCAN single point with electric field gradients (20 atoms, 168 k-points): 19 s on 16 vCPUs (AMD EPYC).", "r²SCAN single point (20 atoms, 168 k-points): 27 s on 16 vCPUs (AMD EPYC).", "Together these used 12 vCPU-minutes."]}}